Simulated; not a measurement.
{"formula": "Na2HPO3", "space_group": "P2_1/c", "property": "relaxed structure and formation energy", "method": {"name": "r²SCAN", "program": "dft", "known_error": "On oxides and halides in our tests, it missed measured formation enthalpies by 0.07 eV per atom and volumes by 1% on average. Its competing phases and elements may have used one too. Put on one zero, their energies agreed within 0.13 meV per atom in nine of ten, but about one magnetic run in fifty ended in another state."}, "notes": ["A learned potential took the relaxation's first steps, and DFT finished it. No distortion of lower symmetry was looked for, except any that an order of spins or orbitals brings, so the crystal may be unstable against one.", "The hull is built from a list of measured and predicted phases of these elements, in the same method. Most of those were relaxed by a learned potential and then loosely by DFT, which in a few left the potential's cell as it was.", "A label such as Na1 counts that element's sites, in the structure's order.", "The formation energy is relative to bcc Na, H₂ molecules, black P (measured enthalpies usually start from red P or else from white P, which lies higher) and O₂ molecules.", "Our list of phases has no other structure of this formula, so none was compared.", "The gap in r²SCAN is typically 20 to 30% too narrow, by our tests."], "values": {"formation_energy_eV_per_atom": -1.998, "energy_above_hull_meV_per_atom": 0, "cohesive_energy_eV_per_atom": 4.34, "band_gap_eV": 6.55, "gap_is_direct": false, "least_direct_gap_eV": 6.64, "density_g_per_cm3": 2.5, "volume_Å3_per_atom": 11.93, "magnetic_order": "none", "dimensions_of_bonding": 3, "is_polar": false, "nearest_neighbours_Å": {"H–P": 1.41, "P–O": 1.52, "Na–O": 2.32}, "neighbours": {"Na1": "6 O (5 at 2.35 to 2.45 and 1 at 2.81 Å)", "Na2": "6 O (5 at 2.32 to 2.62 and 1 at 3.20 Å) and 1 H at 2.61 Å [1 more O at 3.37 Å]", "H": "1 P at 1.41 Å and 1 Na at 2.61 Å", "P": "1 H at 1.41 Å and 3 O (1 at 1.52 and 2 at 1.53 Å)", "O1": "1 P at 1.52 Å and 3 Na (1 at 2.32, 1 at 2.35 and 1 at 2.38 Å)", "O2": "1 P at 1.53 Å and 5 Na (4 at 2.40 to 2.62 and 1 at 3.20 Å)", "O3": "1 P at 1.53 Å and 4 Na (3 at 2.34 to 2.39 and 1 at 2.81 Å)"}, "shortest_distances_of_other_pairs_Å": {"Na–P": 2.96, "Na–Na": 3.22}, "lowest_mixture_of_other_formulas": [{"formula": "Na3PO4", "space_group": "P-42_1c", "share_of_atoms": 0.457, "formation_energy_eV_per_atom": -2.371, "structure_is_from": "the Materials Project"}, {"formula": "Na4P2O7", "space_group": "P2_12_12_1", "share_of_atoms": 0.371, "formation_energy_eV_per_atom": -2.422, "structure_is_from": "the Materials Project"}, {"formula": "PH3", "space_group": "Pnma", "share_of_atoms": 0.114, "formation_energy_eV_per_atom": -0.032, "structure_is_from": "our own calculations"}, {"formula": "H2", "share_of_atoms": 0.057}], "energy_above_that_mixture_meV_per_atom": -11}, "measured": ["Measured on Na2HPO3 (phase not stated): formation enthalpy -338 kcal/mol (298 K).", "Measured on Na2HPO3 (phase not stated): formation enthalpy -2.086 eV/atom (298 K)."], "structure": {"cell": {"a": 4.987, "b": 6.92, "c": 10.723, "beta": 115.47}, "sites": [["Na", "4e", 0.0258, 0.0615, 0.2552], ["Na", "4e", 0.381, 0.1957, 0.6056], ["H", "4e", 0.4246, 0.5692, 0.5864], ["P", "4e", 0.2573, 0.7383, 0.5729], ["O", "4e", 0.0117, 0.1851, 0.9017], ["O", "4e", 0.1694, 0.6902, 0.9252], ["O", "4e", 0.4631, 0.6232, 0.1846]], "relaxed_in": "r²SCAN", "before_relaxation": {"source": "a calculated one from the Materials Project", "space_group": "P2_1/c", "cell": {"a": 5.141, "b": 7.076, "c": 10.856, "beta": 115.82}, "sites": [["Na", "4e", 0.0306, 0.0612, 0.2536], ["Na", "4e", 0.3813, 0.1921, 0.6043], ["H", "4e", 0.4125, 0.5704, 0.5863], ["P", "4e", 0.2568, 0.7405, 0.5733], ["O", "4e", 0.0073, 0.1928, 0.9009], ["O", "4e", 0.1717, 0.6906, 0.9256], ["O", "4e", 0.4667, 0.6254, 0.1848]]}}, "notes_on_the_results": {"notes": ["Through its 6 O, Na1 shares edges with 7 Na and 1 P, and corners with 4 Na (Na–O–Na 136 to 168°) and 4 P. Through its 1 H and 6 O, Na2 shares edges with 7 Na and 2 P, and corners with 6 Na and 3 P. Through its 1 H and 3 O, P shares edges with 3 Na, and corners with 7 Na.", "The relaxed crystal is itself among the listed phases, one from the Materials Project, and the Materials Project or the COD lists a sample in its space group.", "No moments survive from a start with parallel spins.", "The band gap is indirect, from the zone-boundary point k = (0.5, 0, 0) to Γ. The least direct gap lies at Γ. Here k is in the reciprocal axes of the conventional cell."]}, "run_times": {"relaxation_and_ground_state": ["r²SCAN single point, 2 runs (28 atoms): 9 s (120 k-points) and 10 s (30 k-points, spin-polarised) on 16 vCPUs (AMD EPYC).", "r²SCAN relaxation (28 atoms, 30 k-points, 6 steps): 10 s on 16 vCPUs (AMD EPYC).", "r²SCAN single point with band energies, 2 runs (28 atoms, 30 k-points): 8 s (bands at 20 k-points) and 11 s (bands at 71 k-points) on 16 vCPUs (AMD EPYC).", "Together these used 13 vCPU-minutes."]}}